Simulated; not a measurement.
{"formula": "Y2Pd3Ag2", "space_group": "C2/m", "property": "electric field gradients and quadrupole couplings", "method": {"name": "r²SCAN", "program": "our DFT code", "known_error": "In our tests on 74 crystals, 83 quadrupole couplings of various elements lay typically 10% from the measured ones, and within 25% four times in five, though small ones can be far off."}, "notes": ["The gradients are for atoms at rest. Vzz is the tensor's principal value of largest size. A coupling is the size of eQVzz/h, for the isotope's tabulated quadrupole moment Q (Stone, IAEA, INDC(NDS)-0833, 2021). A site's number counts its element's sites in the structure's order."], "caution": "Some of these results are doubtful; see the notes after them.", "values": {"sites": {"Y": {"Vzz_1e21_V_per_m2": 2.78, "asymmetry": 0.09}, "Pd1": {"Vzz_1e21_V_per_m2": -16.7, "asymmetry": 0.0, "Vzz_axis": "at 88° to its shortest bond (to Y)", "isotope": "105Pd", "quadrupole_coupling_size_MHz": 267, "highest_NQR_line_MHz": 80.1}, "Pd2": {"Vzz_1e21_V_per_m2": 6.96, "asymmetry": 0.06, "Vzz_axis": "at 41° to its shortest bond (to Y)", "isotope": "105Pd", "quadrupole_coupling_size_MHz": 111, "highest_NQR_line_MHz": 33.3}, "Ag": {"Vzz_1e21_V_per_m2": -3.34, "asymmetry": 0.01}}}, "structure": {"cell": {"a": 9.531, "b": 4.091, "c": 6.852, "beta": 96.83}, "sites": [["Y", "4i", 0.4198, 0, 0.2494], ["Pd", "2a", 0, 0, 0], ["Pd", "4i", 0.2881, 0, 0.856], ["Ag", "4i", 0.1426, 0, 0.4233]], "relaxed_in": "r²SCAN", "starting_structure": "a calculated one from the Alexandria database"}, "ground_state": {"method": "r²SCAN", "program": "our DFT code", "energy_above_hull_meV_per_atom": 57, "magnetic_order": "none"}, "notes_on_the_results": {"notes": ["By Löwdin's projections, Pd1's d orbitals hold 9.39 electrons, and dxy + dx²−y² − (dxz + dyz)/2 − dz² is −0.05, with z along the axis of Vzz; Pd2's d orbitals hold 9.39 electrons, and dxy + dx²−y² − (dxz + dyz)/2 − dz² is +0.04, with z along the axis of Vzz. These counts move charge from anions to cations, so they compare only between sites with like neighbours, and to about 0.03 electron. A positive imbalance makes Vzz more positive, but uneven p orbitals, which aren't counted, often outweigh it.", "The gradient at Pd1 and Pd2 is what is left of large parts that cancel. In our repeats of gradients over 0.3 × 10²¹ V/m² that passed our other checks, our DFT code's and VASP's sizes differed by over a quarter at 3 of 36 sites of Pd and 12 of 55 of Pt.", "At Y and Ag, a coarser mesh of k-points may change the gradient by up to a quarter, or by 0.04 × 10²¹ V/m² where it is small."]}, "run_times": {"this_property": ["Our DFT code, r²SCAN single point with electric field gradients, 2 runs (7 atoms): 20 s (1,470 k-points) and 27 s (2,904 k-points) on 16 vCPUs (AMD EPYC).", "Our DFT code, r²SCAN single point (7 atoms, 768 k-points): 15 s on 16 vCPUs (AMD EPYC).", "Together these used 17 vCPU-minutes."]}}